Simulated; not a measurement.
{"formula": "CsAgPb2Cl6", "space_group": "P1", "property": "relaxed structure and formation energy", "method": {"name": "r²SCAN+rVV10", "program": "dft"}, "notes": ["A learned potential took the relaxation's first steps, and DFT finished it. No distortion of lower symmetry was looked for, except any that an order of spins or orbitals brings, so the crystal may be unstable against one.", "The values with spin–orbit coupling rest on a further run, with no atom moved. All the others leave it out. In our tests on four compounds of Pb, formation energies lay 0.12 eV per atom below measured enthalpies on average without the coupling, and 0.03 below with it.", "The hull is built from a list of measured and predicted phases of these elements, in the same method. Most of those were relaxed by a learned potential and then loosely by DFT, which in a few left the potential's cell as it was.", "In our tests the cohesive energies of 22 transition metals missed by 0.4 eV per atom on average, and a compound carries its elements' errors in proportion.", "Without spin–orbit coupling, which lowers free atoms of Tl, Pb, Bi and Po, the cohesive energy is too high.", "A label such as Pb1 counts that element's sites, in the structure's order.", "The formation energy is relative to bcc Cs, fcc Ag, fcc Pb and Cl₂ molecules.", "Our list of phases has no other structure of this formula, so none was compared.", "r²SCAN+rVV10 puts Cu's and Ag's filled d levels too high, so such a compound's gap is typically 1 to 2 eV too narrow, and can close.", "With spin–orbit coupling a gap in r²SCAN+rVV10 is usually too narrow, so it needn't be nearer the real one than the gap without."], "structure": {"cell": {"a": 7.443, "b": 7.199, "c": 7.643, "alpha": 64.84, "beta": 64.96, "gamma": 60.14}, "sites": [["Cs", "1a", 0, 0, 0], ["Ag", "1a", 0.466, 0.5513, 0.4246], ["Pb", "1a", 0.2025, 0.2475, 0.3062], ["Pb", "1a", 0.7143, 0.7484, 0.7741], ["Cl", "1a", 0.0409, 0.4734, 0.9706], ["Cl", "1a", 0.0722, 0.8716, 0.4807], ["Cl", "1a", 0.4064, 0.1564, 0.5971], ["Cl", "1a", 0.4658, 0.5042, 0.0914], ["Cl", "1a", 0.5427, 0.9395, 0.1055], ["Cl", "1a", 0.7671, 0.4641, 0.5648]], "relaxed_in": "r²SCAN+rVV10", "before_relaxation": {"source": "a calculated one from the Alexandria database", "space_group": "P1", "cell": {"a": 7.502, "b": 7.504, "c": 7.788, "alpha": 64.62, "beta": 63.86, "gamma": 60.69}, "sites": [["Cs", "1a", 0, 0, 0], ["Ag", "1a", 0.4644, 0.5412, 0.4267], ["Pb", "1a", 0.2078, 0.2456, 0.2889], ["Pb", "1a", 0.7169, 0.7475, 0.7639], ["Cl", "1a", 0.0242, 0.4626, 0.9703], ["Cl", "1a", 0.0849, 0.8682, 0.4883], ["Cl", "1a", 0.4213, 0.1408, 0.5715], ["Cl", "1a", 0.441, 0.5276, 0.0933], ["Cl", "1a", 0.5428, 0.9684, 0.0607], ["Cl", "1a", 0.7743, 0.4853, 0.5336]]}}, "values": {"formation_energy_eV_per_atom": -1.425, "energy_above_hull_meV_per_atom": 77, "cohesive_energy_eV_per_atom": 3.23, "band_gap_eV": 3.21, "gap_is_direct": false, "least_direct_gap_eV": 3.27, "density_g_per_cm3": 4.66, "volume_Å3_per_atom": 30.95, "magnetic_order": "none", "formation_energy_with_spin_orbit_eV_per_atom": -1.364, "band_gap_with_spin_orbit_eV": 2.26, "least_direct_gap_with_spin_orbit_eV": 2.37, "dimensions_of_bonding": 3, "is_polar": true, "nearest_neighbours_Å": {"Ag–Cl": 2.57, "Pb–Cl": 2.77, "Cs–Cl": 3.36}, "neighbours": {"Cs": "10 Cl at 3.36 to 4.23 Å [2 more Cl at 4.76 to 4.89 Å]", "Ag": "5 Cl at 2.57 to 2.95 Å", "Pb1 and Pb2": "6 Cl at 2.77 to 3.00 Å", "Cl1": "2 Pb at 2.79 and 2.80 Å (154° apart) and 2 Cs at 3.48 and 3.75 Å", "Cl2": "1 Ag at 2.67 Å, 2 Pb at 2.91 and 2.92 Å and 2 Cs at 3.60 and 4.21 Å", "Cl3 and Cl5": "1 Ag at 2.75 to 2.95 Å, 2 Pb at 2.77 to 2.90 Å and 1 Cs at 3.36 to 3.53 Å", "Cl4": "1 Ag at 2.71 Å, 2 Pb at 2.86 and 2.87 Å and 2 Cs at 3.59 and 3.86 Å", "Cl6": "1 Ag at 2.57 Å, 2 Pb at 2.89 and 3.00 Å and 1 Cs at 3.86 Å"}, "lowest_mixture_of_other_formulas": [{"formula": "CsPb2Cl5", "space_group": "I4/mcm", "share_of_atoms": 0.8, "formation_energy_eV_per_atom": -1.71, "structure_is_from": "the Materials Project"}, {"formula": "AgCl", "space_group": "Fm-3m", "share_of_atoms": 0.2, "formation_energy_eV_per_atom": -0.673, "structure_is_from": "the Materials Project"}], "energy_above_that_mixture_meV_per_atom": 77}, "notes_on_the_results": {"notes": ["Through its 5 Cl, Ag shares edges with 3 Pb, and corners with 4 Pb. Through its 6 Cl, Pb1 shares edges with 2 Ag, and corners with 1 Ag and 6 Pb (Pb–Cl–Pb 120 to 162°). Through its 6 Cl, Pb2 shares an edge with 1 Ag, and corners with 3 Ag and 6 Pb (Pb–Cl–Pb 120 to 162°). That count leaves out Cs.", "No moments survive from a start with parallel spins.", "The band gap is indirect, from Γ to a point near k = (0.05, 0.22, 0.35). The least direct gap lies at Γ. Here k is in the reciprocal axes of the conventional cell."], "on_the_method": {"known_error": "On compounds with a large volume per atom in our tests, it missed measured formation enthalpies by 0.06 eV per atom and volumes by 1.7% on average. Its competing phases and elements may have used any of our builds. Put on one zero, their energies agreed within 0.13 meV per atom in nine of ten, but about one magnetic run in fifty ended in another state."}}, "run_times": {"relaxation_and_ground_state": ["The learned potential PET-MAD, first guess at the structure, which DFT may not use (10 atoms): 14 s on 4 vCPUs (Intel Xeon).", "r²SCAN+rVV10 single point, 2 runs (10 atoms, 3×3×3 k-mesh): 14 s and 21 s (spin-polarised) on 4 vCPUs (Intel Xeon).", "r²SCAN+rVV10 single point (10 atoms, 150 k-points): 28 s on 16 vCPUs (Intel Xeon).", "r²SCAN+rVV10 relaxation (10 atoms, 3×3×3 k-mesh, 7 steps): 7 s on 16 vCPUs (AMD EPYC).", "r²SCAN+rVV10 single point with band energies, 3 runs (10 atoms, 36 k-points): from 8 s (bands at 38 k-points) to 19 s (bands at 124 k-points) on 16 vCPUs (Intel Xeon), summing to 38 s.", "r²SCAN+rVV10 single point with band energies (10 atoms, 36 k-points, bands at 15 k-points): 29 s on 4 vCPUs (Intel Xeon).", "r²SCAN+rVV10+SOC single point with band energies, 2 runs (10 atoms, 3×3×3 k-mesh): 9 s (with a search for the band edges over many further k-points) and 25 s (bands at 13 k-points) on 16 vCPUs.", "Together these used 34 vCPU-minutes."]}}